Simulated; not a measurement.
{"material": "amorphous Al₆₀Ca₄₀ oxide", "family": "silicate glasses and oxynitrides", "design": {"base": "Al", "second": "Ca", "second_percent": 40, "third": null, "third_percent": 0, "fourth": null, "fourth_percent": 0, "nitrogen": 0}, "nominal_atomic_percent": {"Al": 26.09, "Ca": 17.39, "O": 56.52}, "method": "One cell of this glass, which learned potentials quenched from the melt and DFT then relaxed. One cell's values scatter about the glass's. Springs kept the hot anions from pairing. So fast a quench leaves more disorder than a real glass has, and the composition may really crystallise or unmix. VASP then calculated the cells in r²SCAN+rVV10 at one k-point, without spin. A cell counts as relaxed if no force is over 0.15 eV/Å. A learned potential proposes how the ions follow a strain or a field, and directions in which it slides are pinned. That can leave one cell's modulus a fifth too high. The moduli are Voigt's averages, an upper bound. Neighbours are counted within 1.32 times the cation's usual distance to its three nearest anions, and their means are over the cations. The mean bond length averages each kind of bond's median. The formation energy is from the elements' crystals and molecules, whose runs had their own cutoff and k-meshes, with no correction. The electrons' responses are plain r²SCAN's. The spectrum is of independent electrons on a finer mesh, with the empty bands raised by HSE06's shift. Tauc's line is fitted where α is 30,000 to 200,000 per cm, and no gap is given where it ends well below the cells' lowest transitions. The index is at 633 nm, from ε∞ in a finite field, with that spectrum's dispersion.", "check_against_measurements": {"summary": "Against measurements on dense films and bulk glasses of oxides and oxynitrides, this method's mean error, and its root-mean-square error in a change, were: density 1% low and 5% (45 cases); Young's modulus 18% low and 21% (29 cases); index 1% high and 3% (34 cases); dielectric constant κ 3% low and 37% (76 cases); Tauc gap 13% low and 23% (31 cases, and 1 with no value). Over amorphous materials of all sorts, they were 1% high and 2% for 50 bond lengths, and 1% high and 13% for 53 coordination numbers. No formation energy or thermal conductivity was compared.", "properties": {"density": {"bar": "met", "least_change_taken_as_resolved": "12%"}, "Young's modulus": {"bar": "missed, with an error in a change of 21% (23% among films), against a bar of 11% and 64% for predicting no change", "least_change_taken_as_resolved": "26%"}, "refractive index": {"bar": "missed, with an error in a change of 4.1% among films, against a bar of 3.5% and 19% for predicting no change", "least_change_taken_as_resolved": "7%"}, "dielectric constant κ": {"bar": "missed, with an error in a change of 37% (45% among films), against a bar of 15% and 90% for predicting no change", "least_change_taken_as_resolved": "57%"}, "Tauc gap": {"bar": "missed, with an error in a change of 23%, against a bar of 9% and 39% for predicting no change", "least_change_taken_as_resolved": "26%"}, "mean bond length": {"bar": "missed, with an error in a change of 2.7% among films, against a bar of 2% and 22% for predicting no change", "least_change_taken_as_resolved": "4%"}, "mean coordination number": {"bar": "missed, with an error in a change of 13% (15% among films), against a bar of 10% and 69% for predicting no change", "least_change_taken_as_resolved": "17%"}}}, "atoms_in_the_cell": {"Al": 26, "Ca": 17, "O": 56}, "density_g_per_cm3": 2.991, "youngs_modulus_gpa": 104.343, "mean_coordination": 4.884, "mean_bond_length_angstrom": 2.077, "formation_energy_ev_per_atom": -3.272, "static_dielectric_constant": 9.555, "refractive_index": 1.702, "tauc_gap_ev": 5.498, "bulk_modulus_gpa": 87.865, "shear_modulus_gpa": 40.068, "electronic_dielectric_constant": 2.841, "hse06_gap_between_levels_at_gamma_ev": 4.718, "failures": [], "structure_from_the_learned_potential": {"cubic_cell_side_angstrom": 10.816, "positions_angstrom": {"Al": [[10.748, 6.156, 8.527], [7.274, 2.227, 2.925], [6.258, 0.43, 6.494], [4.402, 2.391, 1.973], [3.655, 4.632, 6.378], [2.141, 8.644, 1.897], [6.769, 2.399, 0.169], [1.295, 6.358, 0.537], [1.906, 3.85, 8.8], [2.398, 7.177, 6.56], [1.803, 2.966, 4.382], [3.781, 1.439, 5.112], [4.157, 4.594, 0.227], [7.884, 2.166, 8.364], [10.161, 1.97, 2.618], [10.021, 10.665, 8.084], [0.006, 4.935, 2.803], [6.501, 6.652, 0.889], [2.478, 0.61, 2.841], [1.195, 1.742, 6.807], [5.195, 8.166, 6.802], [6.356, 3.273, 5.857], [0.639, 8.943, 10.228], [3.67, 8.981, 4.36], [6.395, 7.725, 3.88], [8.183, 10.272, 4.072]], "Ca": [[1.68, 3.117, 1.203], [3.482, 5.982, 3.044], [5.643, 10.151, 1.527], [6.78, 5.318, 8.337], [0.725, 10.112, 4.904], [8.523, 7.847, 6.621], [9.768, 7.962, 2.534], [0.469, 5.31, 5.509], [8.616, 7.817, 10.03], [9.257, 0.428, 0.103], [9.214, 2.183, 5.452], [7.904, 5.239, 3.323], [3.648, 1.413, 9.881], [2.929, 10.007, 7.751], [9.31, 4.155, 10.806], [6.44, 9.918, 9.152], [4.109, 7.77, 10.001]], "O": [[5.41, 4.582, 6.502], [7.582, 6.916, 4.814], [2.346, 8.639, 5.502], [8.684, 1.031, 3.153], [5.768, 1.463, 2.576], [2.801, 4.976, 7.835], [3.96, 4.103, 1.947], [3.774, 10.698, 4.021], [9.584, 9.309, 4.33], [7.69, 0.24, 5.54], [6.588, 1.053, 8.079], [5.387, 1.761, 5.735], [3.008, 6.067, 0.412], [3.249, 2.167, 3.516], [3.652, 7.767, 7.649], [9.005, 6.27, 8.363], [6.363, 8.274, 0.143], [10.481, 2.067, 0.939], [0.553, 3.042, 5.752], [3.658, 8.327, 2.711], [0.694, 9.997, 8.835], [3.162, 1.179, 1.293], [2.888, 5.93, 5.4], [9.337, 1.312, 8.821], [8.242, 6.263, 0.974], [9.789, 3.547, 3.265], [7.187, 3.287, 4.315], [5.549, 5.639, 10.546], [0.418, 7.133, 9.954], [6.975, 9.298, 3.221], [10.628, 0.594, 6.59], [2.851, 3.632, 10.25], [1.47, 9.996, 2.728], [5.186, 9.926, 6.805], [3.115, 3.148, 5.646], [6.481, 7.567, 7.774], [2.202, 8.807, 0.171], [1.128, 7.225, 2.081], [1.874, 2.138, 8.341], [5.084, 2.779, 0.226], [0.893, 1.582, 3.45], [8.802, 9.424, 8.32], [10.036, 9.176, 0.439], [0.298, 4.521, 9.01], [4.267, 10.114, 9.559], [2.415, 0.719, 6.036], [7.029, 0.641, 0.122], [7.803, 3.174, 6.905], [7.508, 3.304, 9.634], [0.31, 4.969, 1.073], [0.714, 6.869, 7.093], [7.679, 3.149, 1.498], [1.542, 4.435, 3.469], [5.951, 6.576, 2.583], [5.023, 8.003, 5.007], [10.051, 6.097, 3.793]]}}, "structure_relaxed_by_dft": {"cubic_cell_side_angstrom": 10.816, "positions_angstrom": {"Al": [[10.746, 6.148, 8.527], [7.269, 2.231, 2.925], [6.254, 0.428, 6.491], [4.398, 2.386, 1.978], [3.659, 4.636, 6.385], [2.14, 8.645, 1.89], [6.768, 2.403, 0.164], [1.304, 6.349, 0.53], [1.9, 3.837, 8.81], [2.39, 7.189, 6.558], [1.808, 2.973, 4.388], [3.785, 1.449, 5.11], [4.159, 4.591, 0.234], [7.886, 2.164, 8.36], [10.155, 1.976, 2.619], [10.014, 10.659, 8.074], [0.01, 4.946, 2.797], [6.498, 6.647, 0.89], [2.475, 0.607, 2.847], [1.186, 1.733, 6.815], [5.19, 8.162, 6.8], [6.361, 3.277, 5.857], [0.638, 8.933, 10.218], [3.669, 8.988, 4.359], [6.387, 7.726, 3.875], [8.177, 10.271, 4.068]], "Ca": [[1.68, 3.111, 1.225], [3.473, 5.977, 3.045], [5.654, 10.155, 1.506], [6.78, 5.324, 8.349], [0.713, 10.102, 4.904], [8.522, 7.836, 6.624], [9.771, 7.966, 2.527], [0.467, 5.312, 5.502], [8.609, 7.815, 10.032], [9.272, 0.431, 0.097], [9.224, 2.183, 5.446], [7.912, 5.249, 3.318], [3.646, 1.411, 9.888], [2.932, 10.013, 7.753], [9.324, 4.146, 10.801], [6.442, 9.92, 9.145], [4.118, 7.776, 10.008]], "O": [[5.416, 4.581, 6.516], [7.581, 6.929, 4.811], [2.346, 8.647, 5.501], [8.68, 1.037, 3.161], [5.768, 1.46, 2.575], [2.808, 4.951, 7.847], [3.962, 4.102, 1.957], [3.771, 10.705, 4.029], [9.58, 9.308, 4.32], [7.689, 0.23, 5.542], [6.582, 1.057, 8.077], [5.392, 1.765, 5.736], [3.02, 6.07, 0.415], [3.238, 2.168, 3.508], [3.648, 7.773, 7.65], [9.002, 6.27, 8.366], [6.357, 8.271, 0.144], [10.477, 2.08, 0.937], [0.559, 3.04, 5.76], [3.658, 8.334, 2.709], [0.689, 9.979, 8.816], [3.162, 1.171, 1.293], [2.889, 5.935, 5.412], [9.337, 1.307, 8.819], [8.245, 6.267, 0.977], [9.791, 3.556, 3.264], [7.182, 3.298, 4.309], [5.557, 5.629, 10.546], [0.419, 7.124, 9.953], [6.965, 9.3, 3.215], [10.618, 0.592, 6.582], [2.839, 3.629, 10.267], [1.467, 9.992, 2.732], [5.182, 9.924, 6.808], [3.132, 3.158, 5.635], [6.479, 7.571, 7.778], [2.199, 8.803, 0.163], [1.131, 7.223, 2.071], [1.871, 2.122, 8.352], [5.082, 2.779, 0.228], [0.886, 1.588, 3.451], [8.794, 9.42, 8.318], [10.036, 9.173, 0.43], [0.291, 4.513, 9.013], [4.273, 10.116, 9.567], [2.412, 0.73, 6.03], [7.041, 0.644, 0.115], [7.811, 3.164, 6.896], [7.511, 3.304, 9.63], [0.32, 4.963, 1.069], [0.713, 6.865, 7.095], [7.679, 3.145, 1.496], [1.543, 4.444, 3.474], [5.946, 6.574, 2.582], [5.021, 8.009, 5.006], [10.053, 6.112, 3.789]]}}, "run_times": ["melt and quench on the learned potential PET-MAD-S 1.6 (with VASP's single points, to correct its pressure), 6 runs (99 to 101 atoms): 5,315 to 8,053 s each on 4 vCPUs (AMD EPYC, Intel Xeon).", "r²SCAN+rVV10 relaxation in VASP, 6 runs (99 to 101 atoms): 225 to 572 s each on 16 vCPUs (AMD EPYC, Intel Xeon).", "r²SCAN response to a field in VASP, 4 runs (99 to 101 atoms): 1,117 to 1,870 s each on 16 vCPUs (AMD EPYC, Intel Xeon).", "r²SCAN+rVV10 force constants in VASP, 4 runs (99 to 101 atoms): 457 to 739 s each on 16 vCPUs (AMD EPYC).", "r²SCAN+rVV10 elastic constants in VASP, 6 runs (99 to 101 atoms): 640 to 1,029 s each on 16 vCPUs (AMD EPYC, Intel Xeon).", "HSE06 levels in VASP, 4 runs (99 to 101 atoms): 104 to 206 s each on 16 vCPUs (AMD EPYC, Intel Xeon).", "r²SCAN optical spectrum in VASP, 4 runs (99 to 101 atoms): 386 to 525 s each on 16 vCPUs (AMD EPYC, Intel Xeon)."]}